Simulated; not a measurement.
{"formula": "Mg2Ti3O8", "space_group": "P6_3mc", "property": "doping limits", "method": {"name": "r²SCAN supercells of the charged native defects, at one k-point, corrected for their size, and set against HSE06's band edges", "program": "VASP 6.6.1, with our DFT code for the band edges and the permittivity, and pydefect 0.10.1 for the correction", "known_error": "Where two crystals' limits differed by 0.75 eV or more, the one with the lower value had reached the higher measured carrier density in 26 of 26 p-type pairs, mostly against three oxides, and 36 of 47 n-type ones, and in wide gaps the limits can be too hopeful by 0.7 eV or more."}, "notes": ["The limits are from vacancies of Mg, Ti and O; interstitial Mg, Ti and O; the antisites O on Mg, O on Ti, Mg on O, Ti on O, Ti on Mg and Mg on Ti. Of the sites of O, only three were calculated. Net charges are in brackets, with any spin. With its electrons paired, each is taken at its usual charges, or, if it has none, at growing charges of both signs, up to one that is too great for it, and beyond 4 only as far as its ions' full charges lead. Unpaired electrons are tried where one of those states has a level for them. A listed state needn't be the defect's stable one anywhere in the gap, and at a high charge may include carriers that the host traps beside it. The supercell has 78 atoms, and its images lie 10.2 Å apart. There, at one mean-value k-point, away from Γ, VASP relaxed 101 defect structures with PBEsol, and then, with r²SCAN, each defect's best at each charge that it held. A relaxation stops, often at its first step in the second functional, once it is predicted to gain under 4 meV more in the first or 8 meV in the second, and that gain is counted. One that runs out of steps may have up to 50 meV left. The size correction (after Kumagai and Oba) uses a static permittivity of 8 to 83 by axis.", "A limit is the Fermi level at which the first of these native defects costs nothing, and says nothing of whether a dopant dissolves or is shallow.", "The remaining notes are on the crystal's structure and ground state.", "In a wide-gap oxide of Ti, V, Nb, Ta, Mo or W, the gap in r²SCAN is typically 0 to 15% below the measured edge of absorption, by our tests."], "caution": "Some of these results are doubtful; see the notes after them.", "structure": {"cell": {"a": 5.915, "c": 9.341}, "sites": [["Mg", "2b", "1/3", "2/3", 0], ["Mg", "2b", "1/3", "2/3", 0.3931], ["Ti", "6c", 0.1628, 0.8372, 0.6726], ["O", "2a", 0, 0, 0.0649], ["O", "2b", "1/3", "2/3", 0.7856], ["O", "6c", 0.1634, 0.8366, 0.2713], ["O", "6c", 0.4811, 0.5189, 0.5503]], "relaxed_in": "r²SCAN", "starting_structure": "a calculated one from the Materials Project"}, "values": {"host_band_gap_eV": 4.39, "p_type_limit_above_valence_band_eV": 2.7, "n_type_limit_below_conduction_band_eV": 0.09, "growth_for_these_limits": "the best for each doping", "are_only_lower_bounds": true}, "ground_state": {"method": "r²SCAN", "program": "our DFT code", "energy_above_hull_meV_per_atom": 48, "magnetic_order": "none"}, "notes_on_the_results": {"notes": ["Aligned by the mean electrostatic potential, HSE06's valence-band top lies 0.69 eV below r²SCAN's, and its conduction-band bottom 0.55 eV above r²SCAN's, whose gap is 3.15 eV with the supercell's settings. HSE06 can make a gap this wide too narrow, and both limits too hopeful. In our tests the limits were up to 0.7 eV too hopeful in main-group oxides and nitrides, and the gaps fell shortest in salts, while those of titanates and a tantalate were about right. The chemical potentials are bounded by the crystal's competing phases, calculated in our DFT code with r²SCAN at 0 K, and by O₂ at 1000 K and 1 bar, with free energies from CODATA and the NIST-JANAF tables. Any lower form of its own formula is ignored. These energies put the crystal 48 meV per atom above its competing phases of other formulas, so it is taken as level with them, which narrows the chemical potentials' range or fixes them.", "p-type limit: 2.70 eV, counted from the valence-band top into the gap. With the Fermi level there, Ti on Mg (2+) costs nothing. This is with chemical potentials, counted from the elements at 0 K, of −5.11 eV for Mg, −7.79 eV for Ti and −1.10 eV for O, in equilibrium with O₂ gas at 1000 K and 1 bar, solid MgTi₂O₅ from the Materials Project and solid MgTiO₃ from the Materials Project.", "In that growth, with the Fermi level at the valence-band top, the formation energies, in the order in which the donors would pin it, are −5.40 eV for Ti on Mg (2+), −9.55 eV for interstitial Ti (4+), −13.19 eV for Ti on O (6+), −4.03 eV for interstitial Mg (2+), −8.04 eV for Mg on O (4+), −8.64 eV for Ti on O (5+, spin 1/2), −3.13 eV for the O vacancy (2+), −4.84 eV for Ti on O (4+), −3.26 eV for Mg on O (3+, spin 1/2), −0.99 eV for Ti on Mg (+, spin 1/2), 0.60 eV for Mg on O (2+), 1.79 eV for Ti on O (3+, spin 1/2), 2.49 eV for O on Mg (2+), 5.60 eV for Ti on O (2+, spin 1), 3.41 eV for O on Mg (+, spin 1/2) and 6.10 eV for O on Ti (+, spin 3/2). Ti on Mg (2+) has 6 O at 1.93 to 2.04 Å, where Mg had 6 O at 2.08 to 2.11 Å.", "n-type limit: 0.09 eV, counted from the conduction-band bottom into the gap. With the Fermi level there, Mg on Ti (2−) costs nothing. By HSE06's edges that is too near the edge to tell whether n-type doping is hindered. This is with chemical potentials, counted from the elements at 0 K, of −2.36 eV for Mg, −2.31 eV for Ti and −3.84 eV for O, in equilibrium with solid MgTi₂O₅ from the Materials Project, solid MgTiO₃ from the Materials Project and solid Mg₁₁Ti₂₅O₆₀ from the Materials Project.", "In that growth, with the Fermi level at the conduction-band bottom, the formation energies, in the order in which the acceptors would pin it, are −0.19 eV for Mg on Ti (2−), 0.34 eV for the Mg vacancy (2−), 1.35 eV for the Ti vacancy (4−), 1.98 eV for interstitial O (2−), 3.86 eV for the Ti vacancy (3−, spin 1/2), 6.18 eV for O on Ti (4−), 4.85 eV for O on Mg (3−, spin 1/2), 8.04 eV for O on Mg (4−), 7.84 eV for O on Ti (3−, spin 1/2), 5.95 eV for O on Mg (2−), 3.00 eV for Mg on Ti (−, spin 1/2), 3.50 eV for the Mg vacancy (−, spin 1/2), 4.25 eV for interstitial O (−, spin 1/2), 9.84 eV for O on Ti (2−), 8.08 eV for O on Mg (−, spin 1/2) and 11.84 eV for O on Ti (−, spin 1/2). Where a defect costs more at a greater charge, by these energies it never takes that charge with the Fermi level in the gap. Mg on Ti (2−) has 6 O at 2.05 to 2.09 Å, where Ti had 6 O at 1.91 to 2.04 Å.", "O on Mg (4+), O on Mg (3+) and O on Ti (2+) are left out, since each doesn't hold that charge here, and takes electrons from the valence band or from distant atoms. O on Ti (6−), O on Ti (5−), Mg on O (2−), Mg on O (−), Ti on O (2−) and Ti on O (−) are left out, since each doesn't hold that charge here, and gives electrons to the conduction band or to distant atoms. Whether a defect holds a charge was tested only in PBEsol or r²SCAN, so a state that is left out might be held with the Fermi level between r²SCAN's band edge and HSE06's. The n-type limit lies beyond r²SCAN's own band edge, so such a state could pin the Fermi level sooner. A hole or an electron in a wide orbital that is made of a band's own states is taken to move with that band's edge from r²SCAN to HSE06. The formation energies above include that change, which is 0.55 eV for Ti on Mg (+, spin 1/2).", "A self-trapped electron in the perfect crystal, which isn't counted here, costs nothing with the Fermi level 0.52 eV below the conduction-band bottom, so by this method it pins the Fermi level there first.", "The remaining notes are on the crystal's structure and ground state.", "Learned potentials relaxed some other structures of this formula and put them higher, and DFT didn't calculate them, so one may still be lower."]}, "run_times": {"this_property": ["Our DFT code, r²SCAN single point (26 atoms, 48 k-points): 7 s on 4 vCPUs (Intel Xeon 6975P-C).", "Our DFT code, HSE06 single point with band energies (26 atoms, 32 k-points, bands at 1 k-point): 62 s on 16 vCPUs (AMD EPYC).", "Our DFT code, r²SCAN single point with band energies (26 atoms, 75 k-points, bands at 4 k-points): 15 s on 4 vCPUs (Intel Xeon 6975P-C).", "Our DFT code, r²SCAN DFPT Γ-point phonons, permittivity and Born charges with their ground state (26 atoms, 48 k-points, further k-points of its own for the field's response): 72 s on 16 vCPUs (AMD EPYC).", "pydefect, finite-size charge corrections, 135 runs: 2 to 3 s each on 4 vCPUs, summing to 5.7 min.", "Its runs, timed or not, include those on the perfect crystal, and any on an element, but not those behind its hull of competing phases."]}}